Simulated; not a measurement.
{"formula": "SrAg4Zn2", "space_group": "I4/mmm", "property": "Bader charges", "method": {"name": "r²SCAN, with Bader's analysis of the density", "program": "our DFT code", "known_error": "In our tests on over 100 crystals, our DFT code's and VASP's mean charges of an element differed by 0.01 e in the median, and by about 0.3 e at most, in perchlorates, where our DFT code's match a calculation with all the electrons."}, "notes": ["A Bader charge is not an oxidation state: in a salt it's usually smaller, and in an alloy it also counts how the atoms share the space.", "Our own script averages the atoms' charges, and gives any maximum of the density on a bond between two like atoms of a non-metal or metalloid to those atoms.", "Electrons between the atoms, as in an electride, count as an atom's unless the density has a maximum there."], "structure": {"cell": {"a": 7.099, "c": 5.345}, "sites": [["Sr", "2a", 0, 0, 0], ["Ag", "8h", 0.3048, 0.3048, 0], ["Zn", "4d", 0, 0.5, 0.25]], "relaxed_in": "r²SCAN", "starting_structure": "a calculated one from the Alexandria database"}, "values": {"mean_charges_e": {"Sr": 1.37, "Ag": -0.41, "Zn": 0.14}, "mean_basin_volumes_Å3": {"Sr": 17.7, "Ag": 21.2, "Zn": 16.0}}, "ground_state": {"method": "r²SCAN", "program": "our DFT code", "energy_above_hull_meV_per_atom": 48, "magnetic_order": "none"}, "notes_on_the_results": {"notes": ["The remaining notes are on the crystal's structure and ground state.", "The crystal's relaxation began in space group Immm with 7 atoms in the primitive cell, and ended within 0.03 Å of the higher symmetry of space group I4/mmm."]}, "run_times": {"this_property": ["Our DFT code, r²SCAN single point with Bader charges (7 atoms, 640 k-points): 17 s on 4 vCPUs (AMD EPYC)."]}}